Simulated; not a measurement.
{"formula": "RbTlMoBr6", "space_group": "P-31c", "property": "Bader charges", "method": {"name": "r²SCAN+U+rVV10 (U = 2.7 eV on Mo), with Bader's analysis of the density", "program": "our DFT code", "known_error": "In our tests on over 100 crystals, our DFT code's and VASP's mean charges of an element differed by 0.01 e in the median, and by about 0.3 e at most, in perchlorates, where our DFT code's match a calculation with all the electrons."}, "notes": ["A Bader charge is not an oxidation state: in a salt it's usually smaller, and in an alloy it also counts how the atoms share the space.", "Our own script averages the atoms' charges, and gives any maximum of the density on a bond between two like atoms of a non-metal or metalloid to those atoms.", "The values leave out spin–orbit coupling.", "The remaining notes are on the crystal's structure and ground state.", "r²SCAN+U+rVV10 can choose the wrong magnetic order, or give one to a crystal that really has none."], "caution": "The crystal's structure or ground state is in some doubt; see the notes after the results.", "structure": {"cell": {"a": 7.348, "c": 13.974}, "sites": [["Rb", "2b", 0, 0, 0], ["Tl", "2c", "1/3", "2/3", 0.25], ["Mo", "2d", "2/3", "1/3", 0.25], ["Br", "12i", 0.039, 0.3863, 0.6405]], "relaxed_in": "r²SCAN+U+rVV10 (U = 2.7 eV on Mo)", "starting_structure": "a calculated one from the Alexandria database"}, "values": {"mean_charges_e": {"Rb": 0.86, "Tl": 0.88, "Mo": 1.58, "Br": -0.55}, "mean_basin_volumes_Å3": {"Rb": 29.2, "Tl": 25.8, "Mo": 15.1, "Br": 40.4}}, "ground_state": {"method": "r²SCAN+U+rVV10", "program": "our DFT code", "energy_above_hull_meV_per_atom": 68, "magnetic_order": "ferromagnetic", "kind_of_order_is_decided_in_this_method": false}, "notes_on_the_results": {"notes": ["The basins leave out 4% of the cell, where the density is under 0.001 electrons per bohr³.", "The remaining notes are on the crystal's structure and ground state.", "The magnetic order is undecided, since the lowest states are too close to rank with confidence.", "The gap depends on the order: in r²SCAN+U+rVV10 and on the same k-points, another state, with opposed spins and no net moment, has a gap that is 0.10 eV wider.", "The gap in r²SCAN+U+rVV10 may be too narrow, but a U on Mo or W can also open a gap in a crystal that is really a metal."]}, "run_times": {"this_property": ["Our DFT code, r²SCAN+U+rVV10 single point with Bader charges (18 atoms, 75 k-points, spin-polarised): 39 s on 16 vCPUs (Intel Xeon)."]}}